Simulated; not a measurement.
{"formula": "CrZnAl2", "space_group": "I-4m2", "property": "magnetic moments under pressure", "method": {"name": "r²SCAN, from cells of slightly less and more volume with the shape and atoms relaxed, at 0 K", "program": "dft", "known_error": "In our tests of r²SCAN on three strongly magnetic metals, the net moment's fall with pressure was within 12% of the measured one in two of them, but three times too small in YFe₂, and in 29 crystals whose d ln m/d ln V was 1 or more, another meta-GGA found no magnetic order in half, and typically differed by a factor of two in the rest."}, "notes": ["The remaining notes are on the crystal's structure and ground state.", "r²SCAN puts the magnetic metals Cr, Fe and Co too low in energy beside many of their compounds, so one that has been made can seem unstable, most of all where that element is among its competing phases.", "r²SCAN can give a metal moments that are too large, or that the real one lacks, and can choose the wrong order."], "structure": {"cell": {"a": 3.789, "c": 8.1}, "sites": [["Cr", "2a", 0, 0, 0], ["Zn", "2c", 0, 0.5, 0.25], ["Al", "2b", 0, 0, 0.5], ["Al", "2d", 0, 0.5, 0.75]], "relaxed_in": "r²SCAN", "starting_structure": "a calculated one from the Alexandria database"}, "values": {"log_moment_slope_with_log_volume": 1.17, "hydrostatic_bulk_modulus_GPa": 93.3}, "ground_state": {"method": "r²SCAN", "program": "dft", "energy_above_hull_meV_per_atom": 57, "magnetic_order": "antiferromagnetic"}, "notes_on_the_results": {"notes": ["With 2% less and more volume (steps of 0.02 in ln V), and the shape and atoms relaxed, in the same magnetic order, the pressure changes by +1.94 and −1.79 GPa, which is a bulk modulus of 93.3 GPa. Each 1% of volume changes a by 0.38% and c by 0.24%.", "The integral of the spin density's size, which is 0.90 μB per atom, changes by −2.39% when squeezed and by +2.28% when stretched, so d ln m/d ln V is 1.17."]}, "run_times": {"this_property": ["r²SCAN relaxation in a fixed cell, 5 runs (8 atoms, 726 k-points, spin-polarised, 1 step): 8 to 18 s each on 16 vCPUs, summing to 64 s."]}}